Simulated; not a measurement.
{"formula": "Pb4Ti3TeO13", "space_group": "R3m", "property": "effective masses", "method": {"name": "r²SCAN without spin–orbit coupling or phonons, as the bare bands' conductivity masses, averaged over each edge's carriers at 300 K", "program": "The DFT code and BoltzTraP2 26.3.1", "known_error": "In our tests against HSE06 with spin–orbit coupling, r²SCAN's mean masses were 8% off for the electrons of 12 semiconductors and 13% off for the holes of nine, which were mostly too light."}, "notes": ["A carrier's mass is the harmonic mean over directions.", "The distance to the next band is the least at one k-point, among the states within 0.1 eV of the edge.", "Spin–orbit coupling on its heavy atoms can change the masses markedly.", "Coordinates of k are in the reciprocal axes of the conventional cell.", "The remaining notes are on the crystal's structure and ground state.", "The gap in r²SCAN is typically 20 to 30% too narrow, by our tests.", "With spin–orbit coupling a gap in r²SCAN is usually too narrow, so it needn't be nearer the real one than the gap without."], "structure": {"cell": {"a": 7.309, "c": 18.027}, "sites": [["Pb", "3a", 0, 0, 0], ["Pb", "9b", 0.1625, 0.8375, 0.8339], ["Ti", "9b", 0.1649, 0.8351, 0.3371], ["Te", "3a", 0, 0, 0.5045], ["O", "3a", 0, 0, 0.128], ["O", "9b", 0.1253, 0.8747, 0.4449], ["O", "9b", 0.1292, 0.8708, 0.6962], ["O", "9b", 0.2062, 0.7938, 0.2293], ["O", "9b", 0.2084, 0.7916, 0.9821]], "relaxed_in": "r²SCAN", "starting_structure": "a calculated one from the Materials Project"}, "values": {"electron_mass_mₑ": 0.35, "electron_masses_by_direction_mₑ": {"in the ab plane": 0.34, "along c": 0.4}, "electron_density_of_states_mass_mₑ": 0.35, "effective_density_of_conduction_states_at_300_K_per_cm3": 5.1e+18, "conduction_bottom_at": "Γ", "distance_to_the_next_conduction_band_eV": 1.23, "hole_mass_mₑ": 1.6, "hole_masses_by_direction_mₑ": {"in the ab plane": 1.5, "along c": 1.8}, "hole_density_of_states_mass_mₑ": 4.6, "effective_density_of_valence_states_at_300_K_per_cm3": 2.5e+20, "valence_top_at": "zone-boundary point k = (0, 0, 1.5)", "distance_to_the_next_valence_band_eV": 0.0}, "ground_state": {"method": "r²SCAN", "program": "dft", "energy_above_hull_meV_per_atom": 0, "magnetic_order": "none"}, "notes_on_the_results": {"notes": ["Two bands meet at the valence top, to within 5 meV."]}, "run_times": {"this_property": ["r²SCAN single point with band energies, 6 runs (21 atoms, 50 k-points): from 12 s (bands at 71 k-points) to 64 s (bands at 320 k-points) on 16 vCPUs, summing to 3.9 min.", "BoltzTraP2, band interpolation and Boltzmann transport (21 atoms, 5 bands, 524 irreducible k-points): 19 s on 4 vCPUs (AMD EPYC).", "Together these used 63 vCPU-minutes."]}}